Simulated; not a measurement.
{"formula": "K2TaTe3O12", "space_group": "R-3m", "property": "optical response and colour of a metal", "method": {"name": "r²SCAN", "program": "dft", "known_error": "In our tests on 21 metals, its reflectance near 633 nm missed the measured one by 4 percentage points in the median, but by 19 to 28 in copper, TiN and AuAl₂, and in an earlier test by 38 in VN."}, "notes": ["The spectrum is that of independent particles, without local fields or spin–orbit coupling. The free electrons' damping isn't calculated, but taken as 0.1 eV. The transitions between bands are smeared by 0.1 eV, and their lifetimes, which would smooth peaks and dips, are left out.", "A reflectance is a flat surface's at normal incidence, and the colour is that of its mirror reflection in daylight. They and ε are means over polarisations. The film is free-standing and has that mean ε, and the sunlight is AM1.5G. The sphere is far smaller than the wavelength, and a value for a range is a mean over photon energy. The dip is the lowest clear local minimum from 390 to 750 nm, and its place is only rough.", "The lowest plasmon is taken as the first energy at which ε₁ rises through zero with an ε₂ under 2, or under 5 if that zero is sharp. The strongest peak of energy loss can lie far higher."], "caution": "The crystal's structure or ground state is in some doubt; see the notes after the results.", "structure": {"cell": {"a": 7.279, "c": 17.858}, "sites": [["K", "6c", 0, 0, 0.3724], ["Ta", "3a", 0, 0, 0], ["Te", "9d", 0.5, 0, 0.5], ["O", "18h", 0.13, 0.87, 0.9382], ["O", "18h", 0.1306, 0.8694, 0.19]], "relaxed_in": "r²SCAN", "starting_structure": "a calculated one from the Alexandria database"}, "values": {"unscreened_plasma_energy_of_free_electrons_eV": 1.88, "least_unscreened_plasma_energy_over_polarisations_eV": 1.79, "polarisation_of_plasmon_and_onset": "none, as they are those of the mean ε", "lowest_plasmon_eV": 0.77, "interband_onset_eV": 0.87, "width_of_clear_window_above_plasmon_eV": 0.1, "reflectance_percent": {"450 nm": 8, "550 nm": 7, "633 nm": 5, "650 nm": 5}, "permittivity_at_633_nm": {"ε1": 2.3, "ε2": 0.7}, "dip_in_reflectance": {"wavelength_nm": 650, "reflectance_percent": 5}, "interband_ε2": {"0.5 eV": 0.0, "0.75 eV": 0.36, "1 eV": 1.8, "1.25 eV": 3.1, "1.5 eV": 1.7, "2 eV": 0.6, "3 eV": 0.27, "5 eV": 2.2}, "colour_CIELAB": {"L*": 31, "a*": -2, "b*": -8, "C*": 8}, "sunlight_absorbed_by_an_opaque_piece_percent": 87, "daylight_through_a_10_nm_film_percent": 94, "width_of_hyperbolic_range_eV": 0.0, "absorption_of_a_small_sphere_in_water_um2_per_um3": {"400 to 700 nm": 3.0, "700 to 1350 nm": 9.0}, "mean_interband_ε2_from_800_to_2500_nm": 1.5}, "ground_state": {"method": "r²SCAN", "program": "dft", "energy_above_hull_meV_per_atom": 26, "magnetic_order": "none"}, "notes_on_the_results": {"notes": ["The free electrons' plasma energy is 1.88 eV (1.9 across c and 1.8 along c). With the transitions between bands, the lowest plasmon lies at 0.77 eV, where the mean ε₁ rises through zero and ε₂, with the free electrons' part, is 1.2. By axis, the lowest plasmons are: 0.78 eV across c and 0.74 eV along c.", "Up to 8 eV, the mean ε₂ of the transitions between bands has local peaks of 3.1 at 1.2 eV and 3.3 at 6.4 eV. It first reaches 1 at 0.87 eV. It stays under 1 from the plasmon up to 0.87 eV, which is a clear window of 0.10 eV.", "At 633 nm, depending on the polarisation, it reflects 4% across c and 8% along c, a contrast of 4 points.", "Between 0.5 and 5 eV, a small sphere of it in water absorbs with its most prominent peak at 0.63 eV, where its cross-section for each volume is 41 μm² per μm³ and ε is −3.6 + 1.5i for the polarisation that absorbs most. The sphere's plasmon needs ε₁ near −3.5 and a small ε₂.", "The remaining notes are on the crystal's structure and ground state.", "The ground state's Fermi level lies about 1.2 eV above a gap of about 1.8 eV, with 1 electron between them for every 18 atoms.", "By the formula's charges, its Te has a partly filled s shell, so in the real crystal those ions may split into two valences and open a gap. In our tests BaBiO₃, SrBiO₃ and BiO₂ were metals with one Bi site, but had gaps in lower forms with two."]}, "run_times": {"this_property": ["r²SCAN single point with independent-particle optics (18 atoms, 6×6×6 k-mesh, 164 bands, k·p interpolation between the k-points): 1.9 min on 4 vCPUs (Intel Xeon)."]}}